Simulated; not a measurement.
{"formula": "Sr2Au6AlSi", "space_group": "R-3m", "property": "Mössbauer parameters", "of": {"nucleus": "197Au"}, "method": {"name": "r²SCAN", "program": "dft", "known_error": "Those of linear gold(I) were 11 to 38% too small, and those of square-planar gold(III) up to 1.9 mm/s off, most of all where the measured one is near zero."}, "notes": ["Spin–orbit coupling is left out, which can move the gradients at and beside Au. In our tests it moved some heavy elements' by next to nothing, and Bi's in Bi₂Se₃ by over half.", "The line was fitted to shifts from −1.47 to +2.45 mm/s, so one outside that range may be further off."], "structure": {"cell": {"a": 6.751, "c": 17.265}, "sites": [["Sr", "6c", 0, 0, 0.2852], ["Au", "18h", 0.1427, 0.8573, 0.1099], ["Al", "3a", 0, 0, 0], ["Si", "3b", 0, 0, 0.5]], "relaxed_in": "r²SCAN", "starting_structure": "a calculated one from the Alexandria database"}, "values": {"sites": {"Au": {"isomer_shift_mm_per_s": null, "quadrupole_splitting_mm_per_s": -2.25, "Vzz_1e21_V_per_m2": -20.7, "asymmetry": 0.41, "Vzz_axis": "towards a neighbouring Si"}}}, "ground_state": {"method": "r²SCAN", "program": "dft", "energy_above_hull_meV_per_atom": 72, "magnetic_order": "none"}, "notes_on_the_results": {"notes": ["The parameters are for atoms at rest. Velocities are for the γ ray of 77.3 keV. The splitting has the sign of eQVzz, for the ground level's tabulated quadrupole moment Q of +547 mb (Stone, IAEA, INDC(NDS)-0833, 2021).", "At Au the isomer shift comes out as +4.14 mm/s.", "By Löwdin's projections in the DFT code, Au's d orbitals hold 9.67 electrons, and dxy + dx²−y² − (dxz + dyz)/2 − dz² is +0.11, with z along the axis of Vzz. These counts move charge from anions to cations, so they compare only between sites with like neighbours, and to about 0.03 electron. A positive imbalance makes Vzz more positive, but uneven p orbitals, which aren't counted, often outweigh it.", "The isomer shift is against a source in Pt, from the density at the nucleus by a straight line that is fitted to the measured shifts of 12 sites. It misses those by nearly a fifth of their range, so the shift isn't given as a value."]}, "run_times": {"this_property": ["r²SCAN single point with electric field gradients (10 atoms, 12×12×12 k-mesh): 92 s on 4 vCPUs (Intel Xeon).", "r²SCAN single point with electric field gradients on a coarser k-mesh as a check (10 atoms, 1,024 k-points): 48 s on 4 vCPUs (Intel Xeon).", "r²SCAN single point (10 atoms, 432 k-points): 25 s on 4 vCPUs (AMD EPYC).", "Together these used 11 vCPU-minutes."]}}